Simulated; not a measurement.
{"property": "adsorption energy beyond DFT", "adsorbate": "AlCl3", "adsorbate_name": "aluminium trichloride", "adsorbate_formula": "AlCl3", "surface": "a free sheet of graphene", "series": ["Adsorption of compounds of Al on a free sheet of graphene, changing the ligands", "Adsorption of AlCl3 on layered materials, changing the material"], "definition": "The energy of the slab with one adsorbate, less those of the relaxed clean slab and the free adsorbate, so that a negative one means binding. It has no zero-point, thermal or spin–orbit term.", "slab": "The sheet has the bulk crystal's lattice, and one atom is held so that it can't drift. Its cell has 50 C, and one adsorbate on one side, which is 0.77 per nm².", "structures": "A value beyond DFT is from single points on r²SCAN+rVV10's lattice and structures, and not at its own minimum. The structure with the adsorbate is the lowest found in which it stays whole, from poses that learned potentials proposed. No atom of it is within bonding distance of the surface, and it has no ordinary hydrogen bond.", "methods": {"RPA": "Exact exchange and the RPA's correlation on PBEsol's orbitals, with PAW, cutoffs of 570 eV for the orbitals and 200 eV for the response, and the DFT code's own corrections for that cutoff and for the mesh. It takes the whole slab, without spin, in a cell 16 Å high, with a shifted 2×2 mesh, and the free adsorbate in a box. The slab has Fermi–Dirac smearing of 0.1 eV.", "the functionals": "Plane-wave PAW DFT, with a dipole correction and Gaussian smearing of 0.2 eV, extrapolated to none. r²SCAN+rVV10 relaxed the slabs at a cutoff of 570 eV with a shifted 3×3 mesh. rev-vdW-DF2 and RPBE-D3 are self-consistent single points on those structures, at 510 eV. D3 is the dftd3 library's, with zero damping for RPBE. The free adsorbate is in a box, at Γ with 0.01 eV of smearing. The DFT code's cutoffs are the middle of a smooth edge, and its single points have its search for lower electronic states. The slab's runs have no spin."}, "known_errors": {"beyond DFT": "This sort of face and adsorbate is unchecked against measurements. Against 7 measured energies of small molecules on graphite, RPA erred by 0.07 eV (24%) on average, nearly all by binding too weakly, which met our marks; r²SCAN+rVV10 erred by 0.01 eV (4%) in the same cases. In tests of convergence alone, a finer mesh or a higher response cutoff moved the RPA by 0.01 eV (1%) on average.", "the functionals": "Against 9 measured energies of hydrocarbons, N₂ and CO on graphite or graphene, r²SCAN+rVV10 passed our check. It missed them by 0.01 eV on average (3% of their mean), and changes between like cases by 0.02 eV (7%). The other methods' errors in the energies were 6% in rev-vdW-DF2 and 6% in RPBE-D3. None of those adsorbates had Al or Cl, so this case counts as unchecked. In 76 adsorptions of molecules on silicon and, less often, its oxide and nitride, mostly weak ones, the mean differences from our values corrected to CCSD(T) were 8% (0.05 eV) for r²SCAN+rVV10, 10% for rev-vdW-DF2, 12% for ωB97M-V, 15% for RPBE-D3 and 17% for HSE06-D3. In 70 random cases, two searches that were at least as thorough as this one differed by over 0.05 eV in five (by up to 1.2 eV, or about 50%), and in a sixth only one of them found a minimum with the molecule whole. So a lower structure is missed in a few per cent or more. In 25 cases, 1.3 to 2 times the area moved the energy by 0.02 eV on average (1%), and 0.19 at most. In 27 cases on nine crystalline faces, a slab half as thick again moved it by 0.01 eV on average (1%) and 0.08 at most, but on rutile TiO₂(110) the thickness moved it by up to 0.3 eV (12%)."}, "notes": ["The energies count from a single molecule, but its vapour can be largely dimers or larger clusters, from which it would bind less strongly."], "adsorption_energy_eV": {"RPA": -0.44, "r²SCAN+rVV10": -0.52, "rev-vdW-DF2": -0.49, "RPBE-D3": -0.48}, "agreement": "All the methods agree on the sign.", "structure": {"about": "In Å, from the slab's nearest atom, with z along the outward normal.", "cell_ang": [[12.274, 0.0, 0.0], [-6.137, 10.629, 0.0], [0.0, 0.0, 21.0]], "adsorbate": ["Al 0.00 0.00 2.92", "Cl 1.77 -1.07 3.18", "Cl -1.80 -1.00 3.19", "Cl 0.04 2.06 3.19"], "nearest_atoms_of_the_slab": ["C 0.00 0.00 0.00", "C 1.23 0.71 -0.04", "C 0.00 -1.42 -0.04", "C -1.23 0.71 -0.04", "C 2.46 -1.42 -0.08", "C -2.46 -1.42 -0.08", "C 0.00 2.83 -0.08", "C 1.23 -2.13 -0.07", "C 1.23 2.13 -0.07", "C -2.46 0.00 -0.07", "C -1.23 -2.13 -0.07", "C 2.46 0.00 -0.07", "C -1.23 2.13 -0.07"]}, "run_times": ["the RPA on PBEsol's orbitals, in the DFT code, 2 runs (50 to 54 atoms): 87 to 89 s each on one H200.", "the RPA on PBEsol's orbitals, for the free adsorbate, in the DFT code (4 atoms): 21 s on one H100."]}